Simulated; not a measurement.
{"material": "amorphous SiO₂/largely crystalline HfO₂ with an oxide layer of 50% Be and 50% Ce", "family": "dipole layers between amorphous silica and largely crystalline hafnia", "design": {"dopant": "Be", "codopant": "Ce", "share": 50}, "added_cations_1e14_per_cm2": {"Be": 3.63, "Ce": 3.63}, "method": "Learned potentials made this structure. NEP89 quenched the two films, and PET-MAD relaxed them, and then, with every mass set to 25 u, melted the middle of the stack at 5000 K, held it at 3200 K for 4.5 ps, cooled it to 1400 K in 9 ps and then to 100 K, and relaxed it. r²SCAN at 500 eV (PAW, Γ point, dipole correction) then relaxed it for up to 12 steps, towards 0.12 eV/Å. Atoms tagged 0 stayed where the potentials put them, and those tagged 2 moved as one body. The undoped stacks' and crystalline oxides' values were calculated beforehand in the DFT code, with the same PAW files. A threshold shift is the vacuum step of a blank, which is the same stack with a layer of HfO₂, less this stack's.", "check_against_measurements": "This method missed its check: for six elements, differences between mean shifts were 0.32 V off, where 0.25 was allowed and predicting no change gives 0.44. That supports a large change's direction, and not its size. The other quantities are unchecked. No measured shift was compared for Be. No measured shift was compared for Ce.", "limits": "There is no silicon channel, gate metal or fixed charge, and the layer was put at the interface by hand. The potentials have no explicit long-range electrostatics. PET-MAD's energies favour large dipoles more than r²SCAN's do, so it probably exaggerates differences between layers. The slab's free faces can set its gap. The melt's height is fixed by an assumed volume for each oxide, which the added thickness mostly repeats.", "note": "This is one small glass. Its step scatters from glass to glass by 0.6 to 1.2 V, depending on the layer, so only the mean of many is a prediction. A state's shares are as the DFT code divides it among the atoms, and another division would give other shares.", "zero_of_the_shifts": "The blank only adds HfO₂ to HfO₂, which should shift nothing, yet its vacuum step lies 0.26 ± 0.05 V from that of the stack with no layer, for an unknown cause. So the zero of these shifts is unsure by about that much, and those from the blank were mostly more negative than the measured ones.", "threshold_shift_of_all_cells_V": {"mean": -0.338, "standard_error": 0.061, "cells": 125, "mean_from_the_stack_with_no_layer": -0.088}, "r2SCAN": {"vacuum_step_hafnia_less_silica_eV": -2.182, "slab_gap_eV": 0.793, "highest_filled_state_shares": {"O": 0.95, "Si": 0.04, "Hf": 0.0, "Ce": 0.0, "Be": 0.01}, "lowest_empty_state_shares": {"O": 0.04, "Si": 0.0, "Hf": 0.0, "Ce": 0.95, "Be": 0.0}, "threshold_shift_V": 0.556, "largest_force_left_eV_per_angstrom": 0.11, "dopants": {"Be": {"effective_coordination_number": 3.34, "oxygen_bond_angstrom": 1.582, "share_of_its_oxygens_on_Si": 0.36, "share_of_its_oxygens_on_Hf": 0.64}, "Ce": {"effective_coordination_number": 5.81, "oxygen_bond_angstrom": 2.305, "share_of_its_oxygens_on_Si": 0.26, "share_of_its_oxygens_on_Hf": 0.78}}, "Si_O_Si_bridges": 42, "oxygens_on_one_Si": 12, "O_O_bonds": 0}, "structure_from_the_learned_potentials": {"cell_angstrom": [10.5, 10.5, 29.0], "elements": "O Si O O O O O O O O O O O Si Si Si O O Si Si O O O O Si Si O Si Si O Si O Si O O O O Si O Si Si O O O Si O O O O O Si O O O O O O O Si O Si O Si O O Si Si Si Si O O O O Hf O O O Hf O O O Hf O O Hf O O Hf Hf O O Hf O O O O Hf O O O O Hf Hf O Hf O Hf Hf O Hf O O O Hf O O Hf O O Hf O O O Hf Hf O Hf O O O O Hf Hf O O Hf O O O O O Hf O O O O O Ce O O O O Be Be O O O O Be Be Ce Ce Ce O", "tags": "10011000111011110011001000001110011011000111110101101001111000011100110012112122211122112221111112212122222121121222112122112111221221122111222111111111111111111111", "positions_angstrom": [[7.001, 9.473, 13.371], [8.002, 7.991, 6.355], [7.133, 3.147, 7.726], [7.953, 6.527, 9.721], [1.171, 5.294, 11.02], [8.863, 3.274, 5.818], [6.727, 7.056, 5.968], [1.797, 2.548, 8.805], [10.154, 6.477, 15.688], [3.119, 7.031, 10.984], [8.104, 5.213, 14.586], [3.029, 1.208, 6.891], [1.029, 8.652, 11.202], [6.091, 10.374, 12.385], [1.233, 4.995, 12.624], [3.434, 6.956, 13.707], [7.755, 9.486, 5.693], [6.931, 1.698, 5.469], [4.906, 4.978, 11.775], [3.15, 10.23, 13.407], [6.109, 5.636, 8.101], [7.339, 0.576, 7.829], [0.482, 2.327, 11.034], [2.779, 5.827, 8.707], [5.842, 5.8, 6.514], [6.678, 1.872, 8.596], [9.803, 2.257, 8.274], [6.895, 0.259, 6.271], [4.769, 9.235, 9.91], [6.024, 3.991, 18.095], [9.428, 6.184, 14.286], [10.271, 7.116, 8.486], [10.006, 3.238, 6.955], [3.1, 8.555, 13.368], [5.644, 3.603, 12.234], [5.298, 10.439, 6.273], [5.956, 5.61, 10.767], [6.895, 2.704, 11.688], [10.113, 4.796, 7.401], [2.876, 5.554, 7.107], [8.895, 7.682, 9.144], [6.967, 2.288, 10.124], [1.837, 3.492, 12.872], [5.954, 10.015, 10.809], [10.351, 9.634, 10.872], [0.308, 1.675, 13.736], [8.03, 8.326, 7.94], [3.605, 4.536, 10.924], [1.516, 6.285, 6.522], [8.279, 3.321, 12.239], [1.266, 2.014, 12.437], [4.183, 9.732, 8.439], [6.768, 1.334, 12.527], [0.881, 2.665, 6.306], [4.234, 6.1, 6.383], [9.112, 8.811, 10.231], [2.318, 0.763, 12.39], [3.548, 9.459, 10.887], [2.613, 5.696, 10.318], [3.01, 3.944, 6.913], [10.464, 6.344, 7.062], [6.355, 4.455, 5.699], [4.367, 0.51, 7.476], [10.258, 5.08, 13.347], [0.257, 0.251, 9.702], [6.351, 6.459, 9.485], [2.219, 2.569, 7.225], [7.271, 3.165, 6.113], [0.435, 1.841, 9.457], [5.521, 7.842, 9.503], [9.401, 7.14, 6.056], [5.075, 1.674, 8.379], [0.065, 9.757, 15.386], [9.116, 10.084, 23.103], [10.345, 0.746, 17.43], [9.713, 10.218, 12.267], [5.616, 8.62, 21.71], [9.074, 6.202, 19.446], [2.116, 0.843, 21.523], [2.117, 3.369, 21.711], [7.366, 0.877, 23.479], [8.96, 9.508, 13.937], [8.722, 2.648, 18.204], [9.281, 7.723, 17.97], [7.365, 7.502, 21.999], [3.864, 6.128, 23.471], [3.77, 7.309, 19.857], [3.869, 3.236, 18.078], [2.116, 10.086, 23.104], [3.867, 8.936, 23.531], [9.114, 0.838, 21.52], [7.161, 8.218, 17.685], [7.31, 7.317, 19.773], [7.164, 1.994, 19.893], [5.238, 1.578, 17.532], [6.783, 2.977, 15.398], [5.585, 0.613, 19.234], [3.866, 0.878, 23.474], [2.116, 8.618, 21.712], [7.821, 9.194, 16.073], [5.617, 6.094, 21.518], [2.246, 5.872, 19.408], [3.866, 2.253, 22.004], [9.116, 3.364, 21.715], [5.616, 4.837, 23.1], [7.363, 3.688, 23.529], [3.864, 7.504, 22.001], [0.038, 9.169, 17.354], [7.365, 8.936, 23.526], [3.851, 8.318, 18.058], [1.879, 4.108, 18.557], [0.367, 3.685, 23.529], [3.976, 4.527, 16.471], [5.617, 10.087, 23.103], [9.118, 8.615, 21.711], [0.363, 6.126, 23.479], [9.028, 0.91, 19.311], [3.956, 9.882, 19.396], [9.119, 6.087, 21.518], [0.175, 3.199, 17.859], [2.11, 6.092, 21.521], [3.867, 3.687, 23.529], [3.838, 6.9, 15.287], [1.011, 1.103, 15.618], [0.366, 7.498, 22.005], [5.454, 6.913, 17.841], [5.831, 5.65, 19.428], [2.672, 0.282, 14.869], [0.367, 8.935, 23.531], [7.365, 6.129, 23.471], [8.331, 0.921, 14.867], [2.116, 4.836, 23.102], [7.365, 2.25, 22.005], [2.177, 1.901, 17.379], [4.038, 4.729, 19.535], [0.366, 2.25, 22.003], [5.616, 3.37, 21.709], [2.009, 9.255, 17.646], [7.655, 4.72, 19.724], [2.646, 6.652, 17.59], [5.619, 0.844, 21.522], [9.116, 4.835, 23.103], [0.364, 0.875, 23.475], [7.47, 10.111, 18.821], [2.083, 6.089, 13.465], [4.741, 0.081, 13.313], [10.48, 9.864, 19.378], [1.967, 0.506, 19.23], [5.456, 9.418, 17.304], [3.92, 1.979, 19.789], [0.31, 2.075, 19.797], [7.687, 6.206, 17.036], [2.489, 8.402, 11.089], [3.317, 5.945, 16.368], [4.649, 6.01, 13.038], [0.072, 2.984, 15.896], [9.905, 5.098, 17.976], [0.465, 6.854, 19.907], [7.435, 3.34, 18.91], [9.311, 6.186, 16.899], [6.206, 4.925, 15.948], [6.445, 0.532, 15.727], [8.836, 3.011, 14.239], [9.14, 7.578, 13.57]]}, "structure_after_r2SCAN": {"cell_angstrom": [10.5, 10.5, 29.0], "elements": "O Si O O O O O O O O O O O Si Si Si O O Si Si O O O O Si Si O Si Si O Si O Si O O O O Si O Si Si O O O Si O O O O O Si O O O O O O O Si O Si O Si O O Si Si Si Si O O O O Hf O O O Hf O O O Hf O O Hf O O Hf Hf O O Hf O O O O Hf O O O O Hf Hf O Hf O Hf Hf O Hf O O O Hf O O Hf O O Hf O O O Hf Hf O Hf O O O O Hf Hf O O Hf O O O O O Hf O O O O O Ce O O O O Be Be O O O O Be Be Ce Ce Ce O", "tags": "10011000111011110011001000001110011011000111110101101001111000011100110012112122211122112221111112212122222121121222112122112111221221122111222111111111111111111111", "positions_angstrom": [[6.936, 9.382, 13.197], [8.002, 7.991, 6.355], [7.133, 3.147, 7.726], [7.959, 6.534, 9.745], [1.179, 5.227, 10.97], [8.863, 3.274, 5.818], [6.727, 7.056, 5.968], [1.797, 2.548, 8.805], [9.954, 6.5, 15.427], [3.135, 6.934, 11.029], [8.042, 4.994, 14.368], [3.029, 1.208, 6.891], [1.085, 8.644, 11.146], [6.114, 10.377, 12.237], [1.246, 4.901, 12.563], [3.409, 6.897, 13.593], [7.755, 9.486, 5.693], [6.931, 1.698, 5.469], [4.901, 4.908, 11.725], [3.18, 10.161, 13.13], [6.109, 5.636, 8.101], [7.339, 0.576, 7.829], [0.449, 2.349, 10.976], [2.779, 5.827, 8.707], [5.842, 5.8, 6.514], [6.678, 1.872, 8.596], [9.803, 2.257, 8.274], [6.895, 0.259, 6.271], [4.802, 9.228, 9.868], [5.833, 3.723, 17.69], [9.306, 6.019, 14.025], [10.271, 7.116, 8.486], [10.006, 3.238, 6.955], [3.126, 8.481, 13.225], [5.624, 3.539, 12.234], [5.298, 10.439, 6.273], [5.97, 5.551, 10.752], [6.887, 2.694, 11.645], [10.113, 4.796, 7.401], [2.876, 5.554, 7.107], [8.895, 7.682, 9.144], [6.947, 2.274, 10.111], [1.906, 3.427, 12.806], [5.982, 10.113, 10.655], [10.399, 9.618, 10.808], [0.342, 1.559, 13.533], [8.03, 8.326, 7.94], [3.622, 4.456, 10.857], [1.516, 6.285, 6.522], [8.279, 3.34, 12.104], [1.322, 1.983, 12.299], [4.183, 9.732, 8.439], [6.843, 1.307, 12.493], [0.881, 2.665, 6.306], [4.234, 6.1, 6.383], [9.133, 8.826, 10.199], [2.385, 0.76, 12.153], [3.634, 9.375, 10.935], [2.622, 5.631, 10.294], [3.01, 3.944, 6.913], [10.464, 6.344, 7.062], [6.355, 4.455, 5.699], [4.367, 0.51, 7.476], [10.259, 4.912, 13.244], [0.312, 0.242, 9.664], [6.366, 6.436, 9.487], [2.219, 2.569, 7.225], [7.271, 3.165, 6.113], [0.434, 1.836, 9.418], [5.534, 7.82, 9.533], [9.401, 7.14, 6.056], [5.075, 1.674, 8.379], [0.022, 9.503, 15.047], [8.907, 9.78, 22.714], [10.184, 0.461, 17.101], [9.712, 10.158, 12.196], [5.406, 8.316, 21.321], [8.86, 5.909, 19.086], [1.907, 0.539, 21.134], [1.907, 3.064, 21.323], [7.157, 0.573, 23.09], [8.912, 9.246, 13.727], [8.506, 2.355, 17.806], [9.07, 7.446, 17.678], [7.156, 7.198, 21.611], [3.655, 5.824, 23.082], [3.554, 7.035, 19.451], [3.685, 2.964, 17.699], [1.907, 9.781, 22.716], [3.658, 8.632, 23.142], [8.905, 0.533, 21.131], [6.965, 7.96, 17.362], [7.096, 7.029, 19.407], [6.958, 1.714, 19.506], [5.094, 1.307, 17.151], [6.699, 2.714, 15.117], [5.383, 0.319, 18.858], [3.657, 0.574, 23.086], [1.907, 8.314, 21.323], [7.778, 8.955, 15.792], [5.407, 5.79, 21.129], [2.05, 5.596, 19.037], [3.656, 1.949, 21.615], [8.906, 3.059, 21.326], [5.407, 4.533, 22.711], [7.154, 3.383, 23.141], [3.655, 7.2, 21.612], [-0.162, 8.857, 16.982], [7.156, 8.632, 23.138], [3.657, 8.026, 17.602], [1.696, 3.824, 18.196], [0.158, 3.38, 23.141], [3.799, 4.293, 16.089], [5.408, 9.782, 22.714], [8.908, 8.311, 21.323], [0.154, 5.822, 23.091], [8.839, 0.617, 18.933], [3.751, 9.592, 18.962], [8.91, 5.783, 21.13], [-0.037, 2.96, 17.572], [1.901, 5.788, 21.132], [3.657, 3.383, 23.14], [3.779, 6.868, 15.191], [0.952, 0.844, 15.363], [0.156, 7.194, 21.616], [5.259, 6.638, 17.49], [5.629, 5.366, 19.051], [2.639, 0.149, 14.596], [0.157, 8.63, 23.142], [7.156, 5.824, 23.082], [8.338, 0.699, 14.713], [1.906, 4.532, 22.714], [7.156, 1.946, 21.616], [2.063, 1.596, 17.056], [3.846, 4.445, 19.149], [0.157, 1.946, 21.615], [5.406, 3.066, 21.32], [1.804, 8.988, 17.256], [7.448, 4.421, 19.338], [2.397, 6.368, 17.219], [5.409, 0.54, 21.134], [8.907, 4.531, 22.714], [0.154, 0.571, 23.086], [7.273, 9.831, 18.479], [2.053, 6.01, 13.43], [4.768, 0.08, 13.171], [10.288, 9.56, 19.0], [1.779, 0.191, 18.865], [5.304, 9.158, 16.93], [3.736, 1.688, 19.397], [0.097, 1.8, 19.431], [7.486, 5.972, 16.702], [2.537, 8.328, 11.106], [3.168, 5.716, 16.048], [4.637, 5.891, 13.028], [-0.021, 2.751, 15.634], [9.692, 4.838, 17.58], [0.259, 6.55, 19.524], [7.227, 3.044, 18.526], [9.103, 6.024, 16.59], [6.053, 4.676, 15.585], [6.398, 0.36, 15.404], [8.844, 2.797, 14.038], [8.977, 7.339, 13.19]]}, "run_times": ["melt and quench of 2 cells with the learned potential PET-MAD, 64 runs (164 atoms): 2,115 to 5,025 s each on 4 vCPUs (AMD EPYC, Intel Xeon).", "r²SCAN relaxation, 128 runs (164 atoms): 393 to 2,494 s each on 16 vCPUs (AMD EPYC, Intel Xeon).", "HSE06 single point, 4 runs (164 atoms): 397 to 763 s each on 16 vCPUs (AMD EPYC)."]}